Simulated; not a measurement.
{"formula": "NaTiIO6", "space_group": "P-31c", "property": "band gap", "method": {"name": "HSE06, without phonons or spin–orbit coupling, but for the values that name the coupling", "program": "dft", "known_error": "In our tests on 25 oxides of early transition metals to which it gave 2 to 4 eV, HSE06 missed the measured gap, mostly an edge of absorption, by 0.4 eV on average, and was usually too wide."}, "notes": ["HSE06's band edges were sought on its k-mesh, at points where the ground state's bands lie at or near their edges, and where its own levels pointed to a narrower gap. So a place that symmetry doesn't fix is usually taken from those bands, and is only rough.", "The change that spin–orbit coupling makes to the gap is from HSE06 made self-consistent with it.", "Coordinates of k are in the reciprocal axes of the conventional cell."], "values": {"band_gap_eV": 3.87, "gap_type": "indirect", "valence_top_at": "near k = (0.44, 0, 0)", "conduction_bottom_at": "Γ", "least_direct_gap_eV": 4.04, "least_direct_gap_at": "Γ", "band_gap_with_spin_orbit_eV": 3.87, "least_direct_gap_with_spin_orbit_eV": 4.04}, "structure": {"cell": {"a": 5.141, "c": 10.165}, "sites": [["Na", "2b", 0, 0, 0], ["Ti", "2c", "1/3", "2/3", 0.25], ["I", "2d", "2/3", "1/3", 0.25], ["O", "12i", 0.0127, 0.3846, 0.646]], "relaxed_in": "r²SCAN", "starting_structure": "a calculated one from the Alexandria database"}, "ground_state": {"method": "r²SCAN", "program": "dft", "energy_above_hull_meV_per_atom": 23, "band_gap_eV": 2.65, "band_gap_with_spin_orbit_eV": 2.65, "magnetic_order": "none"}, "run_times": {"this_property": ["HSE06 single point with band energies, 2 runs (18 atoms): 26 s (32 k-points, bands at 1 k-point) and 44 s (48 k-points, bands at 3 k-points) on 16 vCPUs (Intel Xeon).", "HSE06+SOC single point with band energies (18 atoms, 32 k-points, bands at 1 k-point): 2.8 min on 32 vCPUs (Intel Xeon).", "Together these used 1.8 vCPU-hours."]}}